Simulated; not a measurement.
{"formula": "KLi3Fe(C2O4)3", "space_group": "C2/c", "property": "Bader charges", "method": {"name": "r²SCAN+U (U = 2.5 eV on Fe), with Bader's analysis of the density", "program": "our DFT code", "known_error": "In our tests on over 100 crystals, our DFT code's and VASP's mean charges of an element differed by 0.01 e in the median, and by about 0.3 e at most, in perchlorates, where our DFT code's match a calculation with all the electrons."}, "notes": ["A Bader charge is not an oxidation state: in a salt it's usually smaller, and in an alloy it also counts how the atoms share the space.", "Our own script averages the atoms' charges, and gives any maximum of the density on a bond between two like atoms of a non-metal or metalloid to those atoms.", "The remaining notes are on the crystal's structure and ground state.", "The crystal's structure is within 0.1 Å of space group R-3c.", "In our tests on oxides, the gap in r²SCAN with a U missed measured ones by 0.5 eV on average, and was about as often too wide as too narrow.", "r²SCAN+U can choose the wrong magnetic order, or give one to a crystal that really has none.", "With a U, an order of the d orbitals can distort a crystal far more than it really does."], "caution": "The crystal's structure or ground state is in some doubt; see the notes after the results.", "values": {"mean_charges_e": {"K": 0.93, "Li": 0.91, "Fe": 1.52, "C": 1.73, "O": -1.3}, "mean_basin_volumes_Å3": {"K": 20.9, "Li": 3.0, "Fe": 9.9, "C": 5.4, "O": 16.9}}, "structure": {"cell": {"a": 11.989, "b": 11.358, "c": 8.3, "beta": 94.59}, "sites": [["K", "4c", 0.25, 0.25, 0], ["Li", "4e", 0, 0.7216, 0.25], ["Li", "8f", 0.2342, 0.0144, 0.719], ["Fe", "4e", 0, 0.2506, 0.25], ["C", "8f", 0.0645, 0.4951, 0.2568], ["C", "8f", 0.0918, 0.1628, 0.5577], ["C", "8f", 0.1501, 0.0927, 0.4292], ["O", "8f", 0.0129, 0.2307, 0.5074], ["O", "8f", 0.1118, 0.3958, 0.2484], ["O", "8f", 0.1142, 0.4091, 0.7749], ["O", "8f", 0.1253, 0.1486, 0.7024], ["O", "8f", 0.1295, 0.1234, 0.283], ["O", "8f", 0.2137, 0.0107, 0.4755]], "relaxed_in": "r²SCAN+U (U = 2.5 eV on Fe)", "starting_structure": "a calculated one from the Materials Cloud three-dimensional crystals database, as copied in the data set Massive Atomic Diversity"}, "ground_state": {"method": "r²SCAN+U", "program": "our DFT code", "energy_above_hull_meV_per_atom": 61, "magnetic_order": "ferromagnetic", "kind_of_order_is_decided_in_this_method": false}, "notes_on_the_results": {"notes": ["The basins leave out 2% of the cell, where the density is under 0.001 electrons per bohr³.", "The remaining notes are on the crystal's structure and ground state.", "The crystal's relaxation began in space group R-3c with 46 atoms in the primitive cell, and didn't keep that symmetry.", "The magnetic order is undecided, since the lowest states are too close to rank with confidence. The spins lie 7.0 Å or more apart and hardly couple, so they would be paramagnetic at all but the lowest temperatures."]}, "run_times": {"this_property": ["Our DFT code, r²SCAN+U single point with Bader charges (46 atoms, 96 k-points, spin-polarised): 2.0 min on 16 vCPUs (AMD EPYC)."]}}